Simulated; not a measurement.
{"formula": "C16H8N6", "space_group": "P2_1/c", "property": "relaxed structure and formation energy", "method": {"name": "r²SCAN+rVV10", "program": "dft", "known_error": "On molecular and organic crystals with hydrogen in our tests, none with a Hubbard U, it put 14 formation energies 0.1 eV per atom below their measured enthalpies, and made volumes 5% too small, on average. Its competing phases and elements may have used any of our builds. Put on one zero, their energies agreed within 0.13 meV per atom in nine of ten, but about one magnetic run in fifty ended in another state."}, "notes": ["A learned potential took the relaxation's first steps, and DFT finished it. No distortion of lower symmetry was looked for, except any that an order of spins or orbitals brings, so the crystal may be unstable against one.", "The hull is built from a list of measured and predicted phases of these elements, in the same method. Most of those were relaxed by a learned potential and then loosely by DFT, which in a few left the potential's cell as it was.", "The formation energy leaves out zero-point energy, which matters with so much hydrogen.", "The cohesive energy is relative to free atoms, and not to free molecules.", "An organic compound can lie far above the hull and still keep, since its bonds change only over high barriers.", "The groups are judged by their atoms' distances, and leave out bonds to metals.", "A label such as C1 counts that element's sites, in the structure's order.", "The formation energy is relative to graphite, H₂ molecules and N₂ molecules.", "Our list of phases has no other structure of this formula, so none was compared."], "caution": "Some of these results are doubtful; see the notes after them.", "values": {"formation_energy_eV_per_atom": 0.203, "energy_above_hull_meV_per_atom": 347, "cohesive_energy_eV_per_atom": 5.49, "band_gap_eV": 1.67, "gap_is_direct": true, "least_direct_gap_eV": 1.67, "density_g_per_cm3": 1.48, "volume_Å3_per_atom": 10.62, "magnetic_order": "none", "covalent_groups_of_non_metals_per_formula_unit": {"C16H8N6": 1}, "dimensions_of_bonding": 0, "is_polar": false, "nearest_neighbours_Å": {"C–H": 1.08, "C–N": 1.16, "N–N": 1.31, "C–C": 1.38}, "neighbours": {"C1, C2, C3 and C5": "1 H at 1.08 Å and 2 C at 1.38 to 1.40 Å (C–C–C 119 to 120°)", "C4 and C6": "3 C at 1.40 to 1.46 Å", "C7": "2 N at 1.34 Å and 1 C at 1.46 Å", "C8": "1 N at 1.16 Å and 1 C at 1.42 Å (N–C–C 179°)", "H1, H2, H3 and H4": "1 C at 1.08 Å", "N1 and N3": "1 N at 1.31 Å and 1 C at 1.34 Å (N–N–C 118°)", "N2": "1 C at 1.16 Å"}, "lowest_mixture_of_other_formulas": [{"formula": "C", "share_of_atoms": 0.45}, {"formula": "C3H6N6", "space_group": "P2_1/c", "share_of_atoms": 0.417, "formation_energy_eV_per_atom": -0.23}, {"formula": "NH3", "space_group": "P2_13", "share_of_atoms": 0.133, "formation_energy_eV_per_atom": -0.365, "structure_is_from": "the Materials Project"}], "energy_above_that_mixture_meV_per_atom": 347}, "structure": {"cell": {"a": 4.748, "b": 12.051, "c": 11.137, "beta": 91.67}, "sites": [["C", "4e", 0.0161, 0.1709, 0.165], ["C", "4e", 0.0474, 0.1486, 0.509], ["C", "4e", 0.1338, 0.7351, 0.0183], ["C", "4e", 0.149, 0.6739, 0.4411], ["C", "4e", 0.1931, 0.2415, 0.6946], ["C", "4e", 0.21, 0.1511, 0.616], ["C", "4e", 0.3349, 0.581, 0.4726], ["C", "4e", 0.3918, 0.0605, 0.6441], ["H", "4e", 0.0057, 0.0996, 0.2237], ["H", "4e", 0.0689, 0.0798, 0.4477], ["H", "4e", 0.2611, 0.7331, 0.1004], ["H", "4e", 0.3166, 0.2419, 0.7779], ["N", "4e", 0.2858, 0.0173, 0.919], ["N", "4e", 0.4643, 0.0147, 0.3335], ["N", "4e", 0.4546, 0.0995, 0.9466]], "relaxed_in": "r²SCAN+rVV10", "before_relaxation": {"source": "a measured one from the Crystallography Open Database", "space_group": "P2_1/c", "cell": {"a": 4.845, "b": 12.105, "c": 11.693, "beta": 94.36}, "sites": [["C", "4e", 0.0218, 0.1694, 0.1604], ["C", "4e", 0.0664, 0.1567, 0.5088], ["C", "4e", 0.1151, 0.7417, 0.0185], ["C", "4e", 0.1386, 0.6708, 0.4432], ["C", "4e", 0.201, 0.2443, 0.6888], ["C", "4e", 0.2235, 0.158, 0.6131], ["C", "4e", 0.3307, 0.5792, 0.4736], ["C", "4e", 0.4104, 0.0673, 0.6419], ["H", "4e", 0.009, 0.1054, 0.2128], ["H", "4e", 0.088, 0.0953, 0.4545], ["H", "4e", 0.229, 0.7394, 0.0895], ["H", "4e", 0.311, 0.2465, 0.7601], ["N", "4e", 0.2997, 0.0144, 0.9138], ["N", "4e", 0.4453, 0.005, 0.3366], ["N", "4e", 0.4744, 0.0963, 0.9406]]}}, "measured": ["Measured at 291 K: a = 4.845 Å, b = 12.105 Å, c = 11.693 Å and β = 94.36° (Dutkiewicz et al., Acta Crystallographica E, 2009; COD 2221272). The relaxed volume is 6.8% smaller. In the measured cell, the relaxed fractional coordinates put every atom but H within 0.16 Å of its measured place, and every H within 0.23 Å. A measured place of H is often rough, above all where it was found with X-rays, which hardly see H and put it too near the atom that it is bonded to."], "notes_on_the_results": {"notes": ["Its volume ends 7% smaller than in the measured structure from which it began. The calculation leaves out thermal and zero-point expansion.", "The strongest bonds, judged by their lengths, form separate C₁₆H₈N₆ groups, and the shortest contact between those is H–H at 2.35 Å. Between atoms other than H it is N–N at 3.11 Å.", "No moments survive from a start with parallel spins.", "The band gap is direct, at the zone-boundary point k = (0.5, 0, 0). The valence bands are as high at Γ, to within 0.01 eV. Here k is in the reciprocal axes of the conventional cell.", "In our tests on crystals of molecules, so narrow a gap in r²SCAN+rVV10 was typically 25 to 40% narrower than HSE06's, which may itself be too narrow."]}, "run_times": {"relaxation_and_ground_state": ["The learned potential PET-MAD, first guess at the structure, which DFT may not use (60 atoms): 26 s on 4 vCPUs (Intel Xeon).", "r²SCAN+rVV10 single point (60 atoms, 16 k-points, spin-polarised): 13 s on 16 vCPUs (Intel Xeon).", "r²SCAN+rVV10 relaxation, 3 runs (60 atoms): from 12 s (20 k-points, 2 steps) to 30 s (16 k-points, 16 steps) on 16 vCPUs (AMD EPYC), summing to 60 s.", "r²SCAN+rVV10 single point with band energies, 2 runs (60 atoms, 20 k-points): 15 s (bands at 69 k-points) and 38 s (bands at 29 k-points) on 16 vCPUs.", "Together these used 35 vCPU-minutes."]}}